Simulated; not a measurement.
{"formula": "RuSi", "space_group": "P2_13", "property": "a dopant's or impurity's charge states, levels and formation energy", "of": {"defect": "F on Si's site"}, "series": ["Guests on Si's site in RuSi (P2_13)", "F on Si's site in different crystals"], "results": {"r²SCAN": {"method": {"name": "r²SCAN supercell at one k-point, searched from several starting structures in PBEsol, corrected for its size, and set against HSE06's band edges, with the energies of the states that are stable or nearly so from a larger supercell of 160 atoms at four k-points", "program": "VASP 6.6.1 for the supercells and the alignment of the band edges, and our DFT code for the host's permittivities, gap in HSE06 and competing phases, with our own scripts for the search, the relaxations and the size correction", "known_error": "As it's run here, against 16 measured levels of s and p elements on a site (12 in Si or Ge), this method was 0.09 eV off on average, or 7% of the gap (34% at worst), where guessing mid-gap is 31% off. That passed our mark. It gave no value for 2 more. For impurities of all sorts it missed our pass mark in Ge, since it lacked over a fifth of the levels and it often mistook the change from one guest to another: 29 levels were 24% of the gap off on average, and mostly too high. The tests of the method as it's run here weren't blind: the calculation, and our rules for which values count, were refined after results on those cases had been seen, though nothing was fitted to them. Formation energies were checked only for 8 interstitial 3d metals in Si, and were 0.43 eV (16%) from measured ones on average, and mostly too low.", "formation_energies": "They are VASP's, all raised by 0.07 eV, which is our DFT code's difference from it on single points at a charge of +1, each with its own elements. That is because VASP's PAW files here are lighter."}, "values": {"host_band_gap_in_HSE06_eV": 0.74, "stable_charges": [1, 0, -1], "transition_levels": [{"charges": "+1/0", "above_valence_band_eV": 0.45, "below_conduction_band_eV": 0.29}, {"charges": "0/-1", "above_valence_band_eV": 0.46, "below_conduction_band_eV": 0.28}], "formation_energy_with_fermi_level_at_valence_band_top_eV": {"+1": 3.91, "0": 4.36, "-1": 4.82}, "formation_energy_with_fermi_level_in_mid_gap_eV": 4.28, "growth_for_these_energies": {"favours_the_defect": "most", "chemical_potentials_from_elements_at_0_K_eV": {"F": -3.91, "Si": -1.32}, "in_equilibrium_with": ["elemental Ru", "solid SiF₄ from the Materials Project"]}, "unpaired_electrons": {"+1": 0, "0": 1, "-1": 0}, "capture_of_a_carrier": {"check_of_the_relaxation_energy": {"method": "r²SCAN in VASP, on its own structures, corrected for each cell's size", "in_the_first_supercell_at_one_k_point_eV": 0.08, "in_160_atoms_with_four_k_points_eV": 0.1, "doubt": "With the atoms held in the first supercell, that method's carrier may be mixed with its band, so that value isn't settled."}, "charge_before": 0, "captures": "hole", "zero_phonon_line_eV": 0.45, "relaxation_energy_eV": null, "mean_phonon_energy_meV": null, "huang_rhys_factor": null, "classical_barrier_to_nonradiative_capture_eV": null, "emission_peak_if_radiative_eV": null, "emission_width_at_300_K_eV": null}}, "bader_charges": {"method": "Bader's partition of r²SCAN's density in our DFT code, on VASP's structures and spins, in units of e. They are usually much smaller than formal charges.", "by_the_cell's_charge": {"+1": {"guest": -0.68, "atom_that_it_replaces": 0.77, "nearest_neighbours": [{"element": "Ru", "count": 3, "mean_charge": -0.35, "in_the_perfect_crystal": -0.77}]}, "0": {"guest": -0.69, "atom_that_it_replaces": 0.77, "nearest_neighbours": [{"element": "Ru", "count": 3, "mean_charge": -0.38, "in_the_perfect_crystal": -0.77}]}, "−1": {"guest": -0.7, "atom_that_it_replaces": 0.77, "nearest_neighbours": [{"element": "Ru", "count": 3, "mean_charge": -0.51, "in_the_perfect_crystal": -0.77}, {"element": "Si", "count": 1, "mean_charge": 0.71, "in_the_perfect_crystal": 0.77}]}}}, "second_code": {"method": "Our DFT code repeated the stable states in r²SCAN as single points on VASP's structures and spins, with its own PAW files and its own energies of the elements. It then searched each for a lower electronic state, with the spin free and the atoms held. The structures, the band edges, any change in a larger supercell and any hydrogen-like estimate are taken from the first calculation, so those aren't checked.", "levels_above_valence_band": {"(+1/0)": {"VASP_eV": 0.45, "dft_eV": 0.45, "difference_as_percent_of_the_gap": 0.5}, "(0/−1)": {"VASP_eV": 0.46, "dft_eV": 0.46, "difference_as_percent_of_the_gap": 0.0}}, "formation_energy_from_the_elements_in_mid_gap": {"VASP_eV": 1.62, "dft_eV": 1.69, "difference_as_percent": 4.4}, "search_by_charge": {"+1": "It found no state more than 0.05 eV lower.", "0": "It found no state more than 0.05 eV lower.", "−1": "It found no state more than 0.05 eV lower."}}}, "HSE06": {"method": {"name": "HSE06 supercell at one k-point, with the atoms relaxed from where r²SCAN left them after a search in PBEsol, and corrected for its size, with r²SCAN's changes of energy in a larger supercell of 160 atoms at four k-points", "program": "Our DFT code, after the semilocal runs in VASP 6.6.1, with our own scripts for the search, the relaxations and the size correction", "known_error": "As it's run here, against 18 measured levels of s and p elements on a site (13 in Si or Ge), this method was 0.08 eV off on average, or 9% of the gap (36% at worst), and mostly too high, where guessing mid-gap is 32% off. That passed our mark. For impurities of all sorts it missed our pass mark in Ge, since it lacked over a fifth of the levels and it often mistook the change from one guest to another: 30 levels were 24% of the gap off on average, and mostly too high. The tests of the method as it's run here weren't blind: the calculation, and our rules for which values count, were refined after results on those cases had been seen, though nothing was fitted to them."}, "values": {"host_band_gap_eV": 0.74, "stable_charges": [1, -1], "further_charges_may_be_stable": true, "transition_levels": [{"charges": "+1/-1", "above_valence_band_eV": 0.29, "below_conduction_band_eV": 0.45}]}}, "DD-RSH-CAM": {"method": {"name": "DD-RSH-CAM supercell at one k-point, with the atoms relaxed from where r²SCAN left them after a search in PBEsol, and corrected for its size, with r²SCAN's changes of energy in a larger supercell of 160 atoms at four k-points", "program": "Our DFT code, after the semilocal runs in VASP 6.6.1, with our own scripts for the search, the relaxations and the size correction", "known_error": "As it's run here, against 16 measured levels of s and p elements on a site (13 in Si or Ge), this method was 0.10 eV off on average, or 10% of the gap (42% at worst), and mostly too high, where guessing mid-gap is 31% off. That passed our mark. It gave no value for 2 more. For impurities of all sorts it missed our pass mark in Ge, since it lacked over a fifth of the levels and it often mistook the change from one guest to another: 30 levels were 23% of the gap off on average, and mostly too high. The tests of the method as it's run here weren't blind: the calculation, and our rules for which values count, were refined after results on those cases had been seen, though nothing was fitted to them."}, "values": {"host_band_gap_eV": 0.47, "stable_charges": [1, 0, -1], "transition_levels": [{"charges": "+1/0", "above_valence_band_eV": 0.15, "below_conduction_band_eV": 0.31}, {"charges": "0/-1", "above_valence_band_eV": 0.17, "below_conduction_band_eV": 0.3}], "capture_of_a_carrier": {"check_of_the_relaxation_energy": {"method": "r²SCAN in VASP, on its own structures, corrected for each cell's size", "in_the_first_supercell_at_one_k_point_eV": 0.1, "in_160_atoms_with_four_k_points_eV": 0.1}, "charge_before": 0, "captures": "electron", "zero_phonon_line_eV": 0.3, "relaxation_energy_eV": null, "mean_phonon_energy_meV": null, "huang_rhys_factor": null, "classical_barrier_to_nonradiative_capture_eV": null, "emission_peak_if_radiative_eV": null, "emission_width_at_300_K_eV": null}}}}, "formation_energy_from_the_elements_in_mid_gap": {"about": "The guest comes from its element at 0 K, and any atom that it replaces returns to its own, so no compound limits their chemical potentials. The Fermi level is in the middle of HSE06's gap, and each method has its own lowest charge there. The elements have r²SCAN's structures and magnetic orders in each method, but for weak moments and moves worth under 0.05 eV, and any change that r²SCAN found in a larger supercell is added in each. Unless it's noted otherwise, the r²SCAN and rev-vdW-DF2 values are VASP's, shifted by our DFT code's difference from it on single points in r²SCAN. The HSE06 value comes from the same code and supercells as its levels, with no dispersion forces. The rev-vdW-DF2 value comes from single points in VASP on r²SCAN's structures and spins, at each charge within 0.5 eV of the lowest in r²SCAN. HSE06's and rev-vdW-DF2's formation energies haven't been checked against measurements. The charge in mid-gap is +1 in r²SCAN, −1 in HSE06, +1 in rev-vdW-DF2.", "r²SCAN": {"program": "VASP, shifted towards our DFT code", "charge": 1, "energy_eV": 1.69}, "HSE06": {"program": "our DFT code", "charge": -1, "energy_eV": 2.81, "by_charge_with_fermi_level_at_valence_band_top_eV": {"+1": 2.61, "−1": 3.18}}, "rev-vdW-DF2": {"program": "VASP, shifted towards our DFT code", "charge": 1, "energy_eV": 1.7}, "agreement": {"on_the_sign": "they agree", "spread_eV": 1.12, "spread_as_percent_of_the_mean_size": 54}}, "explaining_quantities": {"about": "These are for the first supercell, and the charges that came out stable, except those whose energy is only an estimate. Each functional relaxes from the last one's structure, and stops once it's predicted to gain under 8 meV more (16 in r²SCAN, after its first step), so distances may be a few hundredths of an Å off its own minimum, or still the last one's. One k-point can split bonds that should be equal, by as much as 6% for a soft centre in a narrow gap, and so a splitting of that size doesn't show a real distortion. A guest's move off its site may be false too. Orbitals are Kohn–Sham ones at the supercell's one k-point, which misses the band edges, and count from that functional's own valence-band top with no correction for the cell's charge, so they aren't transition levels. The nearest atoms needn't all be bonded.", "host_band_edges_on_r²SCAN's_structure_with_the_mean_potentials_aligned": {"r²SCAN": {"valence_band_top_eV": 0.0, "conduction_band_bottom_eV": 0.29}, "HSE06": {"valence_band_top_eV": -0.31, "conduction_band_bottom_eV": 0.43}}, "host_static_permittivity_in_r²SCAN_principal_values": [49.6, 49.6, 49.6], "r²SCAN": {"moments_and_shares": "within VASP's atomic spheres", "nearest_atoms_of_the_replaced_atom_Å": {"Ru": [2.38, 2.41, 2.41, 2.42, 2.68, 2.69, 2.69], "Si": [2.92, 2.92, 2.93, 2.93, 2.93]}, "by_charge": {"+1": {"no_atom_moved_in_this_functional": true, "nearest_atoms_Å": {"Ru": [2.19, 2.19, 2.21, 2.77, 2.82, 2.84, 2.84], "Si": [2.86, 2.9, 2.91, 3.01, 3.02]}, "largest_move_of_a_host_atom_Å": 0.13, "the_cell's_moment_μB": 0, "highest_filled_orbital": {"eV": -0.11, "percent_on_the_guest": 0}, "lowest_empty_orbital": {"eV": 0.22, "percent_on_the_guest": 1}}, "0": {"nearest_atoms_Å": {"Ru": [2.14, 2.16, 2.47, 2.72, 2.74, 2.75, 2.99], "Si": [2.71, 2.86, 2.95, 3.02, 3.06]}, "guest_off_its_site_Å": 0.3, "largest_move_of_a_host_atom_Å": 0.14, "the_cell's_moment_μB": 1, "moment_on_the_guest_μB": 0.03, "highest_filled_orbital": {"eV": 0.03, "percent_on_the_guest": 1}, "lowest_empty_orbital": {"percent_on_the_guest": 1}}, "-1": {"no_atom_moved_in_this_functional": true, "nearest_atoms_Å": {"Ru": [2.13, 2.15, 2.6, 2.64, 2.7, 2.76, 3.07], "Si": [2.6, 2.76, 3.03, 3.04, 3.05]}, "guest_off_its_site_Å": 0.39, "largest_move_of_a_host_atom_Å": 0.14, "the_cell's_moment_μB": 0, "highest_filled_orbital": {"eV": 0.06, "percent_on_the_guest": 1}, "lowest_empty_orbital": {"eV": 0.31, "percent_on_the_guest": 0}}}}, "HSE06": {"moments_and_shares": "Hirshfeld's and Voronoi's, in our DFT code", "nearest_atoms_of_the_replaced_atom_Å": {"Ru": [2.37, 2.4, 2.4, 2.41, 2.7, 2.71, 2.71], "Si": [2.92, 2.92, 2.93, 2.93, 2.93]}, "by_charge": {"+1": {"nearest_atoms_Å": {"Ru": [2.12, 2.13, 2.14, 2.84, 2.87, 2.88, 2.89], "Si": [2.89, 2.91, 2.92, 3.04, 3.05]}, "guest_off_its_site_Å": 0.32, "largest_move_of_a_host_atom_Å": 0.15, "the_cell's_moment_μB": 0, "highest_filled_orbital": {"percent_on_the_guest": 0}, "lowest_empty_orbital": {"eV": 0.69, "percent_on_the_guest": 1}}, "-1": {"nearest_atoms_Å": {"Ru": [2.08, 2.08, 2.62, 2.69, 2.77, 2.79, 3.15], "Si": [2.57, 2.75, 3.05, 3.07, 3.07]}, "guest_off_its_site_Å": 0.45, "largest_move_of_a_host_atom_Å": 0.17, "the_cell's_moment_μB": 0, "highest_filled_orbital": {"eV": -0.03, "percent_on_the_guest": 1}, "lowest_empty_orbital": {"eV": 0.7, "percent_on_the_guest": 1}}}}, "DD-RSH-CAM": {"moments_and_shares": "Hirshfeld's and Voronoi's, in our DFT code", "nearest_atoms_of_the_replaced_atom_Å": {"Ru": [2.38, 2.41, 2.41, 2.41, 2.69, 2.7, 2.7], "Si": [2.92, 2.92, 2.93, 2.93, 2.93]}, "by_charge": {"+1": {"nearest_atoms_Å": {"Ru": [2.17, 2.17, 2.19, 2.8, 2.84, 2.86, 2.87], "Si": [2.87, 2.91, 2.91, 3.02, 3.03]}, "guest_off_its_site_Å": 0.27, "largest_move_of_a_host_atom_Å": 0.15, "the_cell's_moment_μB": 0, "highest_filled_orbital": {"eV": -0.18, "percent_on_the_guest": 0}, "lowest_empty_orbital": {"eV": 0.41, "percent_on_the_guest": 2}}, "0": {"nearest_atoms_Å": {"Ru": [2.09, 2.11, 2.47, 2.72, 2.78, 2.79, 3.05], "Si": [2.68, 2.85, 2.98, 3.03, 3.07]}, "guest_off_its_site_Å": 0.35, "largest_move_of_a_host_atom_Å": 0.15, "the_cell's_moment_μB": 1, "moment_on_the_guest_μB": 0.04, "highest_filled_orbital": {"eV": -0.03, "percent_on_the_guest": 1}, "lowest_empty_orbital": {"eV": 0.39, "percent_on_the_guest": 2}}, "-1": {"nearest_atoms_Å": {"Ru": [2.09, 2.1, 2.61, 2.69, 2.76, 2.78, 3.14], "Si": [2.57, 2.75, 3.04, 3.06, 3.07]}, "guest_off_its_site_Å": 0.44, "largest_move_of_a_host_atom_Å": 0.16, "the_cell's_moment_μB": 0, "highest_filled_orbital": {"eV": -0.01, "percent_on_the_guest": 1}, "lowest_empty_orbital": {"eV": 0.44, "percent_on_the_guest": 0}}}}}, "structure": {"host": {"relaxed_in": "r²SCAN", "relaxed_by": "our DFT code", "cell": {"a": 4.705}, "sites": [["Ru", "4a", 0.1206, 0.1206, 0.1206], ["Si", "4a", 0.4124, 0.4124, 0.4124]], "starting_structure": "a calculated one from the Materials Project"}, "defect_in_r²SCAN": {"supercell_vectors_Å": [[0.0, -4.705, -9.41], [-9.41, 0.0, 4.705], [-4.705, 9.41, 0.0]], "the_16_nearest_atoms_from_the_guest_by_charge_Å": {"+1": [["Ru", 2.01, 0.83, -0.2], ["Ru", -0.22, 2.0, 0.87], ["Ru", 0.84, -0.26, 2.03], ["Ru", -1.6, -1.6, -1.59], ["Ru", 0.83, -0.3, -2.68], ["Ru", -2.71, 0.82, -0.26], ["Ru", -0.28, -2.69, 0.87], ["Si", 0.71, 2.2, -1.69], ["Si", 2.21, -1.73, 0.72], ["Si", -1.73, 0.72, 2.23], ["Si", -1.66, 0.63, -2.43], ["Si", 0.63, -2.47, -1.62], ["Si", -2.46, -1.65, 0.65], ["Ru", -1.51, 3.14, -1.47], ["Ru", 3.15, -1.51, -1.48], ["Ru", -1.5, -1.49, 3.17]], "0": [["Ru", -0.18, 1.87, 1.03], ["Ru", 2.05, 0.68, -0.02], ["Ru", 0.91, -0.4, 2.26], ["Si", 0.79, 2.09, -1.54], ["Ru", 0.88, -0.43, -2.53], ["Ru", -1.55, -1.73, -1.44], ["Ru", -2.66, 0.68, -0.12], ["Si", -1.62, 0.5, -2.3], ["Si", -1.65, 0.56, 2.39], ["Ru", -0.22, -2.81, 1.01], ["Si", 2.23, -1.85, 0.87], ["Si", 0.69, -2.6, -1.47], ["Si", -2.39, -1.77, 0.8], ["Ru", -1.44, 3.02, -1.34], ["Si", 2.28, 2.93, 0.85], ["Ru", 3.21, -1.64, -1.34]], "-1": [["Ru", 2.03, 0.63, 0.14], ["Ru", -0.21, 1.82, 1.14], ["Ru", 0.86, -0.49, -2.4], ["Si", 0.77, 2.05, -1.39], ["Ru", 0.9, -0.43, 2.45], ["Ru", -1.57, -1.77, -1.31], ["Ru", -2.68, 0.63, 0.01], ["Si", -1.64, 0.46, -2.17], ["Si", -1.63, 0.48, 2.51], ["Si", 0.66, -2.65, -1.33], ["Si", 2.18, -1.87, 1.0], ["Ru", -0.24, -2.84, 1.14], ["Si", -2.41, -1.82, 0.94], ["Ru", -1.46, 2.98, -1.21], ["Si", 3.04, 0.51, -2.16], ["Si", 2.27, 2.87, 0.99]]}}}, "notes": {"on all the methods": ["Charges from +3 to −1 were calculated, in a supercell of 72 atoms whose images lie 10.5 Å apart. There, at one mean-value k-point, away from Γ, VASP relaxed 58 defect structures with PBEsol, and then, with r²SCAN, the best at each charge that the defect held. A relaxation stops, often at its first step in the second functional, once it is predicted to gain under 4 meV more in the first or 8 meV in the second (16 after its first step), and that gain is counted. One that runs out of steps may have up to 50 meV left. The size correction (after Kumagai and Oba) uses a static permittivity of 50. Across a direct gap of only 0.43 eV that permittivity may be too large, and so the correction too small. Of the structures in PBEsol, 36 began from random distortions, at charges of +1, 0 and −1. Where PBEsol left other forms near the best there, the lowest few were relaxed in r²SCAN too. Last, two in PBEsol began from the best structure of a nearby charge. That stage found no clearly lower state that is counted. Since the first supercell's size can decide between close structures, one more of them, at a charge of 0, was relaxed in r²SCAN in a larger one too. No clearly lower state came of that.", "Only the nearest neighbours are listed, so longer bonds may be left out.", "Every value leaves out spin–orbit coupling, which in r²SCAN narrows the host's gap by 0.07 eV (25%).", "The host was relaxed with its symmetry kept. On a coarser k-mesh that both codes took, VASP's gap with the supercell's PAW files differs from our DFT code's in HSE06 by −0.002 eV (−0.3%), and in DD-RSH-CAM by −0.002 eV (−0.4%).", "DD-RSH-CAM's share of exact exchange comes from the electronic permittivity in r²SCAN, and wasn't made self-consistent. Fitted to the screening in the random-phase approximation on r²SCAN's bands, its inverse range is 1.54 Å⁻¹.", "The search can still miss a lower structure. In 91 settled defects of a random sample, twelve further random starting structures at each charge that they held lowered the least energy at some Fermi level by over 0.1 eV in 11, in r²SCAN's first supercell. The median of those falls was 0.4 eV (17% of the gap), and the largest 1.9 eV. Counting unstable charges too, 27 of 424 states fell by over 0.1 eV. This record's values include no such further random structures.", "To scale any error here, 0.1 eV is 13% of this crystal's gap in HSE06. The tests and other runs of ours that the methods' notes cite mostly used earlier builds of the programs."], "on r²SCAN": ["Aligned by the mean electrostatic potential, HSE06's valence-band top lies 0.31 eV below r²SCAN's, and its conduction-band bottom 0.14 eV above r²SCAN's, whose gap is 0.29 eV with the supercell's settings. Unless it is said below, a deep level stays put while those edges move, so its depth changes by that edge's shift.", "With r²SCAN, VASP also relaxed the states that are stable or nearly so in a larger supercell, of 160 atoms whose images lie 14.1 Å apart, and corrected them likewise. That changed their energies by +0.02 eV at +1, +0.06 eV at 0 and +0.08 eV at −1. In that cell they and the perfect crystal were last relaxed with four k-points in place of one, which by itself changed their energies by up to 0.02 eV. The results include those changes, while the structures and the relaxation that follows a capture are the first cell's. Any other charge takes the change of the nearest one that was repeated. Counting from the valence-band top, the first cell alone gave (+1/0) at 0.41 eV; (0/−1) at 0.44 eV.", "At a charge of +1, it has 6 Ru at 2.19 to 2.84 Å, where Si had 7 Ru at 2.38 to 2.70 Å (of which 1 Ru is now 2.77 Å away), and lies 0.3 Å off the site. At a charge of 0, with one unpaired electron and 42% of the atoms' spin on two Ru, it has 5 Ru at 2.14 to 2.75 Å, where Si had 7 Ru at 2.38 to 2.70 Å (of which 2 Ru are now 2.74 to 2.99 Å away), and lies 0.3 Å off the site. At a charge of −1, it has 4 Ru at 2.13 to 2.76 Å and 1 Si at 2.60 Å, where Si had 7 Ru at 2.38 to 2.70 Å (of which 3 Ru are now 2.64 to 3.07 Å away), and lies 0.4 Å off the site.", "At a charge of 0 the defect can capture a hole from the valence-band top, which frees 0.45 eV. The atoms then move, by 1.5 amu^½ Å in mass-weighted distance. Any error in HSE06's gap passes into these energies. With the atoms held, the captured hole's level lies near its band as the supercell's own run has that, which needn't be at the edge from which these energies count. So it may be mixed with that band's states, which would weaken the forces, and the relaxation energy, the phonons' energy, the Huang–Rhys factor, the barrier and any emission aren't settled. In our tests of an earlier version of this method in GaN, emission peaks were 0.15 to 0.9 eV too low, or 4 to 26% of its gap.", "F₂ is taken as no richer than at 1000 K and 1 bar, and all else is at 0 K.", "The depth of the level (0/−1) is nearly all the valence-band top's move to HSE06's and the size correction, so it may in truth be shallow. The charge 0 is stable by only 0.01 eV, which is within this method's error, so it may not be stable at all.", "The chemical potentials rest on energies at 0 K in r²SCAN, by our DFT code, of the elements, the host and any competing phases, each relaxed within its symmetry and searched for lower magnetic states in small cells. Those phases were picked from lists of known and predicted crystals by earlier calculations and learned potentials' estimates, so one may have been missed. Unmeasured cells that seem to be only the host with a little of the guest weren't counted.", "The potentials depend on a compound that is made of molecules, and is counted as a solid at 0 K. If it's a gas in a real growth, the defect's cost could differ by an eV or more."], "on HSE06": ["Our DFT code then relaxed the perfect cell and three of the defect's structures in HSE06, on the same lattice. The perfect cell's atoms moved by up to 0.02 Å, which gained 0.09 eV, and the defect's structures were given the same moves beforehand. The valence-band top and the gap of 0.74 eV are HSE06's by our DFT code for the crystal's own cell, whose atoms were relaxed likewise, but on a k-mesh and with its symmetry kept. That hardly changed the gap.", "At each structure's end our DFT code searched for a lower electronic state, with the net spin free. The atoms were held in that search, so it can miss a state that is lower only once they have moved. For the states that count it found none more than 0.03 eV lower.", "With r²SCAN, VASP also relaxed the states that are stable or nearly so in a larger supercell, of 160 atoms whose images lie 14.1 Å apart, and corrected them likewise. That changed their energies by +0.02 eV at +1, +0.06 eV at 0 and +0.08 eV at −1. In that cell they and the perfect crystal were last relaxed with four k-points in place of one, which by itself changed their energies by up to 0.02 eV. HSE06 wasn't run in that cell, and its energies at those charges are given the same changes. Any other charge takes the change of the nearest one that was repeated.", "As the Fermi level rises through the gap, the defect's charge goes from +1 to −1. (+1/−1) lies 0.29 eV above the valence-band top and 0.45 eV below the conduction-band bottom. It takes more than one electron at once, but there the charge 0 lies 0.01 eV higher, so near that a negative U isn't shown.", "Counting from the valence-band top, the study from r²SCAN's energies, in the same gap, has (+1/0) at 0.45 eV; (0/−1) at 0.46 eV.", "At a charge of +1, it has 6 Ru at 2.12 to 2.89 Å, where Si had 7 Ru at 2.36 to 2.72 Å (of which 1 Ru is now 2.84 Å away), and lies 0.3 Å off the site. At a charge of −1, it has 4 Ru at 2.08 to 2.79 Å, where Si had 7 Ru at 2.36 to 2.72 Å (of which 3 Ru are now 2.69 to 3.15 Å away), and lies 0.4 Å off the site.", "The defect's own relaxation in HSE06 gained 0.07 eV at +1, 0.05 eV at 0 and 0.09 eV at −1.", "The following capture's numbers are only for information, and aren't settled, since one of its two states isn't counted as stable. At a charge of +1 the defect can capture an electron from the conduction-band bottom, which frees 0.45 eV. The atoms then move, by 1.7 amu^½ Å in mass-weighted distance, and give 0.21 eV to phonons, so the emission peaks at 0.23 eV. By the forces that set off that motion, the phonons' mean energy is 26 meV, and so the Huang–Rhys factor is 8.3. That makes the band 0.17 eV wide at half its height in the cold, and 0.26 eV at 300 K. The two states' parabolas cross 0.06 eV up, which is the classical barrier to capture without light. Any error in HSE06's gap passes into these energies. This capture is at the level (+1/0), 0.30 eV above the valence-band top and 0.45 eV below the conduction-band bottom. That isn't among the levels above, since the state at a charge of 0 misses being stable by 0.01 eV where it comes nearest. In that state, with one unpaired electron and 48% of the atoms' spin on one Ru, it has 5 Ru at 2.08 to 2.80 Å, where Si had 7 Ru at 2.36 to 2.72 Å (of which 2 Ru are now 2.80 to 3.06 Å away), and lies 0.4 Å off the site."], "on DD-RSH-CAM": ["Our DFT code then relaxed the perfect cell and three of the defect's structures in DD-RSH-CAM, on the same lattice. The perfect cell's atoms moved by up to 0.01 Å, which gained 0.03 eV, and the defect's structures were given the same moves beforehand. The valence-band top and the gap of 0.47 eV are DD-RSH-CAM's by our DFT code for the crystal's own cell, whose atoms were relaxed likewise, but on a k-mesh and with its symmetry kept. That hardly changed the gap. DD-RSH-CAM's share of exact exchange falls from 100% at short range to 3% at long range, which is the inverse of the crystal's electronic permittivity, and is half way between at 0.3 Å. Where a band edge is made of d levels whose shell isn't full, DD-RSH-CAM's gap can be far too wide: by 1 to 3 eV in the monoxides from MnO to NiO (Liu et al., 2020, J. Phys.: Condens. Matter 32, 015502). In our tests it is 0.7 eV too wide in TiO₂, whose shell is empty, and in LiCoO₂, whose cobalt has no moment, it is 6.5 eV where HSE06 gives 4.2.", "At each structure's end our DFT code searched for a lower electronic state, with the net spin free. The atoms were held in that search, so it can miss a state that is lower only once they have moved. For the states that count it found none more than 0.03 eV lower.", "With r²SCAN, VASP also relaxed the states that are stable or nearly so in a larger supercell, of 160 atoms whose images lie 14.1 Å apart, and corrected them likewise. That changed their energies by +0.02 eV at +1, +0.06 eV at 0 and +0.08 eV at −1. In that cell they and the perfect crystal were last relaxed with four k-points in place of one, which by itself changed their energies by up to 0.02 eV. DD-RSH-CAM wasn't run in that cell, and its energies at those charges are given the same changes. Any other charge takes the change of the nearest one that was repeated.", "As the Fermi level rises through the gap, the defect's charge goes from +1 to 0, then −1. (+1/0) lies 0.15 eV above the valence-band top and 0.31 eV below the conduction-band bottom. (0/−1) lies 0.17 eV above the valence-band top and 0.30 eV below the conduction-band bottom.", "Counting from the valence-band top, the study from r²SCAN's energies, in HSE06's gap of 0.7 eV, has (+1/0) at 0.45 eV; (0/−1) at 0.46 eV. That puts (+1/0) 0.29 eV and (0/−1) 0.28 eV below HSE06's conduction-band bottom.", "At a charge of +1, it has 6 Ru at 2.17 to 2.87 Å, where Si had 7 Ru at 2.37 to 2.71 Å (of which 1 Ru is now 2.80 Å away), and lies 0.3 Å off the site. At a charge of 0, with one unpaired electron and 42% of the atoms' spin on one Ru, it has 5 Ru at 2.09 to 2.79 Å, where Si had 7 Ru at 2.37 to 2.71 Å (of which 2 Ru are now 2.78 to 3.05 Å away), and lies 0.3 Å off the site. At a charge of −1, it has 4 Ru at 2.09 to 2.78 Å, where Si had 7 Ru at 2.37 to 2.71 Å (of which 3 Ru are now 2.69 to 3.14 Å away), and lies 0.4 Å off the site.", "The defect's own relaxation in DD-RSH-CAM gained 0.03 eV at +1, 0.04 eV at 0 and 0.06 eV at −1.", "At a charge of 0 the defect can capture an electron from the conduction-band bottom, which frees 0.30 eV. The atoms then move, by 1.5 amu^½ Å in mass-weighted distance. Any error in DD-RSH-CAM's gap passes into these energies. With the atoms held, the captured electron's level lies near its band as the supercell's own run has that, which needn't be at the edge from which these energies count. So it may be mixed with that band's states, which would weaken the forces, and the relaxation energy, the phonons' energy, the Huang–Rhys factor, the barrier and any emission aren't settled. This hybrid's light, as it's calculated here, wasn't checked against measurement.", "The charge 0 is stable by only 0.01 eV, which is within this method's error, so it may not be stable at all."]}, "run_times": ["HSE06 single point, with a search for lower states, in our DFT code, 2 runs (72 atoms): 1,422 to 1,705 s each on 8 vCPUs (AMD EPYC, Intel Xeon).", "HSE06 relaxation, with a search for lower states, in our DFT code, 4 runs (72 atoms): 472 to 1,843 s each on 8 vCPUs (AMD EPYC, Intel Xeon).", "HSE06 band edges of the host in our DFT code, 2 runs (8 atoms): 19 to 32 s each on 16 vCPUs (AMD EPYC).", "HSE06 relaxation of the host's own cell in our DFT code (8 atoms): 15 s on 8 vCPUs (AMD EPYC).", "DD-RSH-CAM single point, with a search for lower states, in our DFT code, 2 runs (72 atoms): 237 to 2,291 s each on 8 vCPUs (AMD EPYC, Intel Xeon).", "DD-RSH-CAM relaxation, with a search for lower states, in our DFT code, 4 runs (72 atoms): 825 to 1,869 s each on 8 vCPUs (AMD EPYC, Intel Xeon).", "DD-RSH-CAM band edges of the host in our DFT code, 2 runs (8 atoms): 22 to 37 s each on 16 vCPUs (AMD EPYC, Intel Xeon).", "DD-RSH-CAM relaxation of the host's own cell in our DFT code (8 atoms): 20 s on 8 vCPUs (AMD EPYC).", "HSE06 single point of a reference in our DFT code, 2 runs (2 atoms): 5 to 11 s each on 8 vCPUs (AMD EPYC).", "r²SCAN single point, with a search for lower states, in our DFT code, 4 runs (72 atoms): 123 to 342 s each on 8 vCPUs (AMD EPYC, Intel Xeon).", "r²SCAN single point of a reference in our DFT code, 2 runs (2 atoms): 2 to 5 s each on 8 vCPUs (AMD EPYC)."]}